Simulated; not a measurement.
{"formula": "Ba3Ga2ZrO8", "space_group": "P-3m1", "property": "dielectric response", "method": {"name": "r²SCAN perturbation theory, at 0 K", "program": "dft"}, "notes": ["The indices and the reflectance, at normal incidence, hold well below the gap and above the vibrations, and the polarisability is by Clausius and Mossotti's relation. A single permittivity is a mean over directions, and the single index and the reflectance follow from the mean electronic permittivity. The principal indices are listed lowest first, and the birefringence is their spread.", "Tensors have x along a and y in the plane of a and b, and a Born tensor is that of the atom at its site's listed position, with a row for each direction of the field. An element's sites are numbered in the structure's order.", "The listed frequencies are harmonic, at Γ and transverse, with each degenerate set given once, and a negative one is imaginary. Stability away from Γ wasn't calculated.", "The remaining notes are on the crystal's structure and ground state.", "The gap in r²SCAN is typically 20 to 30% too narrow, by our tests."], "caution": "Some of these results are doubtful; see the notes after them.", "values": {"static_permittivity": null, "electronic_permittivity": 3.86, "ionic_permittivity": null, "refractive_index": 1.96, "principal_refractive_indices": [1.94, 1.94, 2.01], "birefringence": 0.071, "reflectance_below_the_gap": 0.106, "electronic_polarisability_Å3_per_formula_unit": 25.6, "static_permittivity_tensor": null, "electronic_permittivity_tensor": [[3.76, 0, 0], [0, 3.76, 0], [0, 0, 4.04]], "born_charges_e": [{"site": "Ba1", "mean": 2.72, "tensor": [[2.5, 0, 0], [0, 2.5, 0], [0, 0, 3.17]]}, {"site": "Ba2", "mean": 2.71, "tensor": [[2.54, 0, 0], [0, 2.54, 0], [0, 0, 3.06]]}, {"site": "Ga", "mean": 3.02, "tensor": [[2.93, 0, 0], [0, 2.93, 0], [0, 0, 3.2]]}, {"site": "Zr", "mean": 5.4, "tensor": [[5.5, 0, 0], [0, 5.5, 0], [0, 0, 5.21]]}, {"site": "O1", "mean": -2.23, "tensor": [[-1.69, 0, 0], [0, -1.69, 0], [0, 0, -3.29]]}, {"site": "O2", "mean": -2.52, "tensor": [[-2.92, 0.57, -0.82], [0.57, -2.26, 0.47], [-0.61, 0.35, -2.39]]}], "infrared_active_frequencies_cm-1": [-95, 84, 88, 134, 148, 242, 282, 284, 296, 319, 577, 688, 779], "permittivity_that_each_adds": null, "other_optical_frequencies_cm-1": [91, 98, 116, 130, 171, 193, 245, 281, 341, 394, 608, 740, 804], "highest_polar_longitudinal_frequency_cm-1": 821}, "structure": {"cell": {"a": 5.83, "c": 7.465}, "sites": [["Ba", "1a", 0, 0, 0], ["Ba", "2d", "1/3", "2/3", 0.3352], ["Ga", "2d", "1/3", "2/3", 0.7774], ["Zr", "1b", 0, 0, 0.5], ["O", "2d", "1/3", "2/3", 0.0143], ["O", "6i", 0.1661, 0.8339, 0.6682]], "relaxed_in": "r²SCAN", "starting_structure": "a calculated one from the Alexandria database"}, "ground_state": {"method": "r²SCAN", "program": "dft", "energy_above_hull_meV_per_atom": 44, "magnetic_order": "none"}, "notes_on_the_results": {"notes": ["The static permittivity is too unsure to count as a result. A vibration at Γ is imaginary, at 95i cm⁻¹, so in r²SCAN the crystal would distort, unless zero-point motion or heat holds it. The ions' response holds only at a minimum. Moving the atoms along the vibration at 95i cm⁻¹ would lower the space group to Cm or C2, or further, depending on how its components are combined. From the electrons and the real vibrations alone, the static permittivity would be 14.5 in the plane of a and b and 20.2 along c, with a mean of 16.4. That leaves out a polar vibration that came out imaginary or at zero, so a real crystal's value may be far higher for a field along that vibration's dipole.", "The lowest optical vibration's kinetic energy is 67% O and 32% Ba, and the highest one's 99% O.", "By site, the lowest vibration's kinetic energy is 65% O1 and 32% Ba1.", "The structure's symmetry forbids piezoelectricity."], "on_the_method": {"known_error": "In our tests against measurements, in r²SCAN, electronic permittivities under 5, in transition metals' compounds, were typically 10% off (4 crystals)."}}, "run_times": {"this_property": ["r²SCAN DFPT Γ-point phonons, permittivity and Born charges with their ground state (14 atoms, 48 k-points, further k-points of its own for the field's response): 32 s on 16 vCPUs (Intel Xeon)."]}}